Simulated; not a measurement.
{"formula": "Sc4MgHf", "space_group": "P4/mmm", "property": "optical response and colour of a metal", "method": {"name": "r²SCAN", "program": "dft", "known_error": "In our tests on 21 metals, its reflectance near 633 nm missed the measured one by 4 percentage points in the median, but by 19 to 28 in copper, TiN and AuAl₂, and in an earlier test by 38 in VN."}, "notes": ["The spectrum is that of independent particles, without local fields or spin–orbit coupling. The free electrons' damping isn't calculated, but taken as 0.1 eV. The transitions between bands are smeared by 0.1 eV, and their lifetimes, which would smooth peaks and dips, are left out.", "A reflectance is a flat surface's at normal incidence, and the colour is that of its mirror reflection in daylight. They and ε are means over polarisations. The film is free-standing and has that mean ε, and the sunlight is AM1.5G. The sphere is far smaller than the wavelength, and a value for a range is a mean over photon energy. The dip is the lowest clear local minimum from 390 to 750 nm, and its place is only rough.", "These are the figures of the magnetic order that is given, and can change much with that order. The plasma energy and colour can be far off if the moments are false.", "The lowest plasmon is taken as the first energy at which ε₁ rises through zero with an ε₂ under 2, or under 5 if that zero is sharp. The strongest peak of energy loss can lie far higher. Over 8 eV ε₁ often grazes zero, so the plasmon can be many eV wide, and another zero could have counted. Its energy hasn't been tested against measurement.", "The remaining notes are on the crystal's structure and ground state.", "r²SCAN can give a metal moments that are too large, or that the real one lacks, and can choose the wrong order."], "values": {"unscreened_plasma_energy_of_free_electrons_eV": 2.22, "least_unscreened_plasma_energy_over_polarisations_eV": 0.87, "polarisation_of_plasmon_and_onset": "across c", "lowest_plasmon_eV": 13.38, "interband_onset_eV": null, "reflectance_percent": {"450 nm": 47, "550 nm": 53, "633 nm": 54, "650 nm": 56}, "permittivity_at_633_nm": {"ε1": -4.1, "ε2": 14}, "dip_in_reflectance": {"wavelength_nm": 400, "reflectance_percent": 43}, "interband_ε2": {"0.5 eV": 80, "0.75 eV": 70, "1 eV": 30, "1.25 eV": 22, "1.5 eV": 21, "2 eV": 14, "3 eV": 9.3, "5 eV": 5.1}, "plasmonic_quality_−ε1/ε2_at_633_nm": 0.29, "colour_CIELAB": {"L*": 77, "a*": -1, "b*": 6, "C*": 6}, "sunlight_absorbed_by_an_opaque_piece_percent": 41, "daylight_through_a_10_nm_film_percent": 33, "width_of_hyperbolic_range_eV": 0.0, "absorption_of_a_small_sphere_in_water_um2_per_um3": {"400 to 700 nm": 23, "700 to 1350 nm": 6.3}, "mean_interband_ε2_from_800_to_2500_nm": 43}, "structure": {"cell": {"a": 3.265, "c": 13.5}, "sites": [["Sc", "2g", 0, 0, 0.3379], ["Sc", "2h", 0.5, 0.5, 0.1661], ["Mg", "1a", 0, 0, 0], ["Hf", "1d", 0.5, 0.5, 0.5]], "relaxed_in": "r²SCAN", "starting_structure": "a calculated one from the Alexandria database"}, "ground_state": {"method": "r²SCAN", "program": "dft", "energy_above_hull_meV_per_atom": 52, "magnetic_order": "antiferromagnetic"}, "notes_on_the_results": {"notes": ["The free electrons' plasma energy is 2.22 eV (2.6 across c and 0.9 along c). The plasmon is given for light polarised across c, where the crystal conducts best. With the transitions between bands, the lowest plasmon lies at 13.38 eV, where that polarisation's ε₁ rises through zero and ε₂, with the free electrons' part, is 0.33.", "Up to 8 eV, the mean ε₂ of the transitions between bands has a local peak of 5.3 at 5.8 eV. For light polarised across c, the ε₂ of the transitions between bands is already over 1 at 0.3 eV, the lowest energy that is looked at, so no onset is given. A clear window, in which it stays under 1 just above the plasmon, is looked for only where the plasmon lies under 5 eV.", "At 633 nm, depending on the polarisation, it reflects 53% across c and 58% along c, a contrast of 5 points.", "The absorption of a small sphere of it in water has no strong, clear peak between 0.5 and 5 eV, but rises to 98 μm² per μm³ by 5 eV. The sphere's plasmon needs ε₁ near −3.5 and a small ε₂.", "From 0.3 eV, the lowest energy that is looked at, to 0.75 eV, ε₁ is negative for one polarisation and positive for another, and that is the widest of several such stretches. But to count as hyperbolic it has to be larger in size than ε₂ in both, and no such range is 0.05 eV wide. Within that stretch it comes nearest at 0.52 eV, where ε is −19 + 82i across c and 60 + 81i along c."]}, "run_times": {"this_property": ["r²SCAN single point with independent-particle optics (6 atoms, 676 k-points, 338-point k-mesh for the optics, 107 bands, k·p interpolation between the k-points, spin-polarised): 4.0 min on 4 vCPUs (AMD EPYC)."]}}